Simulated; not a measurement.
{"material": "amorphous Si₉₅Ca₅ oxynitride with 80% N", "family": "silicate glasses and oxynitrides", "design": {"base": "Si", "second": "Ca", "second_percent": 5, "third": null, "third_percent": 0, "fourth": null, "fourth_percent": 0, "nitrogen": 80}, "nominal_atomic_percent": {"Ca": 2.09, "N": 46.57, "O": 11.64, "Si": 39.7}, "method": "The learned potential PET-MAD-S 1.6 cooled 6 melts of about 102 atoms (starting temperature 4000 to 4300 K) at 88 to 95 K/ps, with its pressure corrected to DFT's, to 45% of their starting temperature, and then to 300 K in a few ps. r²SCAN+rVV10 then relaxed each glass's atoms and volume at 0 K. Springs kept the hot anions from pairing. So fast a quench leaves more disorder than a real glass has, and the composition may really crystallise or unmix. VASP then calculated the cells in r²SCAN+rVV10 at one k-point, without spin. A cell counts as relaxed if no force is over 0.15 eV/Å. A learned potential proposes how the ions follow a strain or a field, and directions in which it slides are pinned. That can leave one cell's modulus a fifth too high. The moduli are Voigt's averages, an upper bound. Neighbours are counted within 1.32 times the cation's usual distance to its three nearest anions, and their means are over the cations. The mean bond length averages each kind of bond's median. The formation energy is from the elements' crystals and molecules, whose runs had their own cutoff and k-meshes, with no correction. The electrons' responses are plain r²SCAN's. The spectrum is of independent electrons on a finer mesh, with the empty bands raised by HSE06's shift. Tauc's line is fitted where α is 30,000 to 200,000 per cm, and no gap is given where it ends well below the cells' lowest transitions. The index is at 633 nm, from ε∞ in a finite field, with that spectrum's dispersion.", "check_against_measurements": {"summary": "Against measurements on dense films and bulk glasses of oxides and oxynitrides, this method's mean error, and its root-mean-square error in a change, were: density 1% low and 5% (45 cases); Young's modulus 18% low and 21% (29 cases); index 1% high and 3% (34 cases); dielectric constant κ 3% low and 37% (76 cases); Tauc gap 13% low and 23% (31 cases, and 1 with no value). Over amorphous materials of all sorts, they were 1% high and 2% for 50 bond lengths, and 1% high and 13% for 53 coordination numbers. No formation energy or thermal conductivity was compared.", "properties": {"density": {"bar": "met", "least_change_taken_as_resolved": "12%"}, "Young's modulus": {"bar": "missed, with an error in a change of 21% (23% among films), against a bar of 11% and 64% for predicting no change", "least_change_taken_as_resolved": "26%"}, "refractive index": {"bar": "missed, with an error in a change of 4.1% among films, against a bar of 3.5% and 19% for predicting no change", "least_change_taken_as_resolved": "7%"}, "dielectric constant κ": {"bar": "missed, with an error in a change of 37% (45% among films), against a bar of 15% and 90% for predicting no change", "least_change_taken_as_resolved": "57%"}, "Tauc gap": {"bar": "missed, with an error in a change of 23%, against a bar of 9% and 39% for predicting no change", "least_change_taken_as_resolved": "26%"}, "mean bond length": {"bar": "missed, with an error in a change of 2.7% among films, against a bar of 2% and 22% for predicting no change", "least_change_taken_as_resolved": "4%"}, "mean coordination number": {"bar": "missed, with an error in a change of 13% (15% among films), against a bar of 10% and 69% for predicting no change", "least_change_taken_as_resolved": "17%"}}}, "density_g_per_cm3": {"mean": 2.967, "standard_error": 0.037, "cells": 6}, "youngs_modulus_gpa": {"mean": 209.028, "standard_error": 9.227, "cells": 6}, "refractive_index": {"mean": 1.957, "standard_error": 0.016, "cells": 4}, "static_dielectric_constant": {"mean": 8.34, "standard_error": 0.236, "cells": 4}, "tauc_gap_ev": {"mean": 4.462, "standard_error": 0.078, "cells": 4}, "mean_coordination": {"mean": 4.129, "standard_error": 0.005, "cells": 6}, "mean_bond_length_angstrom": {"mean": 1.788, "standard_error": 0.006, "cells": 6}, "formation_energy_ev_per_atom": {"mean": -1.407, "standard_error": 0.009, "cells": 6}, "reuss_lower_bound_on_youngs_modulus_gpa": 200.449, "neighbours": {"Ca": {"N": {"number": 4.385, "median_distance_angstrom": 2.572}, "O": {"number": 1.846, "median_distance_angstrom": 2.51}}, "N": {"Ca": {"number": 0.201, "median_distance_angstrom": 2.572}, "Si": {"number": 2.926, "median_distance_angstrom": 1.739}}, "O": {"Ca": {"number": 0.338, "median_distance_angstrom": 2.51}, "Si": {"number": 1.986, "median_distance_angstrom": 1.639}}, "Si": {"N": {"number": 3.434, "median_distance_angstrom": 1.739}, "O": {"number": 0.583, "median_distance_angstrom": 1.639}}}, "spectrum": {"note": "Near and below the gap it includes the defect states that so fast a quench leaves.", "photon_energy_ev": [3.5, 4.0, 4.5, 5.0, 5.5, 6.0, 6.5, 7.0, 7.5], "epsilon_2": [0.0, 0.006, 0.043, 0.144, 0.409, 0.724, 1.216, 1.777, 2.332]}, "notes_on_the_results": {"remarks": ["HSE06's highest filled and lowest empty levels at Γ, which may be a defect's, lie 4.10, 4.20, 3.79, 3.85 eV apart in the cells. It puts the six levels on each side of the gap 0.94 eV further apart, on average, than r²SCAN does.", "Tauc's line is fitted to the cells' mean r²SCAN spectrum of independent electrons, raised by that much, where α is 30,000 to 200,000 cm⁻¹. α first reaches 10,000 cm⁻¹ at 4.80 eV and 100,000 cm⁻¹ at 6.05 eV.", "The cells' own indices are 1.995, 1.922, 1.970, 1.942, and those cells' mean density is 2.966 g/cm³."]}, "run_times": ["melt and quench on the learned potential PET-MAD-S 1.6 (with VASP's single points, to correct its pressure), 6 runs (98 to 103 atoms): 4,231 to 4,510 s each on 4 vCPUs (Intel Xeon).", "r²SCAN+rVV10 relaxation in VASP, 6 runs (98 to 103 atoms): 294 to 1,498 s each on 16 vCPUs (AMD EPYC, Intel Xeon).", "r²SCAN response to a field in VASP, 4 runs (103 atoms): 595 to 1,017 s each on 16 vCPUs (AMD EPYC, Intel Xeon).", "r²SCAN+rVV10 force constants in VASP, 4 runs (103 atoms): 463 to 1,520 s each on 16 vCPUs (AMD EPYC, Intel Xeon).", "r²SCAN+rVV10 elastic constants in VASP, 6 runs (98 to 103 atoms): 619 to 1,022 s each on 16 vCPUs (AMD EPYC, Intel Xeon).", "HSE06 levels in VASP, 4 runs (103 atoms): 107 to 148 s each on 16 vCPUs (AMD EPYC, Intel Xeon).", "r²SCAN optical spectrum in VASP, 4 runs (103 atoms): 434 to 708 s each on 16 vCPUs (AMD EPYC, Intel Xeon)."]}